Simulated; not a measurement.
{"formula": "Ta2Mn3Si", "space_group": "P6_3/mmc", "property": "relaxed structure and formation energy", "method": {"name": "r²SCAN", "program": "dft", "known_error": "On magnetic metals in our tests, it missed measured formation enthalpies by 0.08 eV per atom and volumes by 2% on average. Its competing phases and elements may have used any of our builds. Put on one zero, their energies agreed within 0.13 meV per atom in nine of ten, but about one magnetic run in fifty ended in another state."}, "notes": ["A learned potential took the relaxation's first steps, and DFT finished it. No distortion of lower symmetry was looked for, except any that an order of spins or orbitals brings, so the crystal may be unstable against one.", "The values with spin–orbit coupling rest on a further run, with no atom moved and the spins started along c. All the others leave it out.", "The hull is built from a list of measured and predicted phases of these elements, in the same method. Most of those were relaxed by a learned potential and then loosely by DFT, which in a few left the potential's cell as it was.", "In our tests the cohesive energies of 22 transition metals missed by 0.4 eV per atom on average, and a compound carries its elements' errors in proportion.", "The states at the Fermi level are averaged over about 0.1 eV.", "The formation energy is relative to bcc Ta, antiferromagnetic δ-Mn (lower in r²SCAN than its usual form) and diamond Si.", "Our list of phases has no other structure of this formula, so none was compared.", "r²SCAN can give a metal moments that are too large, or that the real one lacks, and can choose the wrong order."], "values": {"formation_energy_eV_per_atom": -0.35, "energy_above_hull_meV_per_atom": 0, "cohesive_energy_eV_per_atom": 5.39, "band_gap_eV": 0.0, "states_at_fermi_level_per_eV_per_atom": 0.74, "unenhanced_sommerfeld_coefficient_mJ_per_K2_per_mol_of_atoms": 1.73, "density_g_per_cm3": 11.39, "volume_Å3_per_atom": 13.48, "magnetic_order": "antiferromagnetic", "kind_of_order_is_decided_in_this_method": true, "net_moment_μB_per_formula_unit": 0.0, "formation_energy_with_spin_orbit_eV_per_atom": -0.354, "band_gap_with_spin_orbit_eV": 0.0, "states_at_fermi_level_with_spin_orbit_per_eV_per_atom": 0.74, "dimensions_of_bonding": 3, "is_polar": false, "nearest_neighbours_Å": {"Mn–Mn": 2.39, "Mn–Si": 2.43, "Ta–Mn": 2.81}, "neighbours": {"Ta": "9 Mn (3 at 2.81 and 6 at 2.84 Å), 3 Si at 2.87 Å and 4 Ta (1 at 2.90 and 3 at 3.00 Å)", "Mn": "4 Mn (2 at 2.39 and 2 at 2.50 Å), 2 Si at 2.43 Å and 6 Ta (2 at 2.81 and 4 at 2.84 Å) [icosahedron]", "Si": "6 Mn at 2.43 Å and 6 Ta at 2.87 Å [icosahedron]"}, "shortest_distances_of_other_pairs_Å": {"Si–Si": 3.9}, "lowest_mixture_of_other_formulas": [{"formula": "TaMnSi", "space_group": "Pnma", "share_of_atoms": 0.5, "formation_energy_eV_per_atom": -0.581, "structure_is_by_analogy": true}, {"formula": "TaMn", "space_group": "Pm-3m", "share_of_atoms": 0.333, "formation_energy_eV_per_atom": -0.131, "structure_is_by_analogy": true}, {"formula": "Mn", "share_of_atoms": 0.167}], "energy_above_that_mixture_meV_per_atom": -16}, "structure": {"cell": {"a": 4.895, "c": 7.795}, "sites": [["Ta", "4f", "1/3", "2/3", 0.0641], ["Mn", "6h", 0.8296, 0.6592, 0.25], ["Si", "2a", 0, 0, 0]], "relaxed_in": "r²SCAN", "before_relaxation": {"source": "a calculated one, made by putting other elements into a structure from the Materials Project or the Crystallography Open Database and relaxing it with the learned potential PET-OMat", "space_group": "P6_3/mmc", "cell": {"a": 4.807, "c": 7.914}, "sites": [["Ta", "4f", "1/3", "2/3", 0.0653], ["Mn", "6h", 0.8282, 0.6564, 0.25], ["Si", "2a", 0, 0, 0]]}}, "notes_on_the_results": {"notes": ["The relaxed crystal is itself among the listed phases, one built by analogy with a form of Ta₂V₃Si."]}, "run_times": {"relaxation_and_ground_state": ["r²SCAN single point, 3 runs (12 atoms, spin-polarised): from 13 s (75 k-points) to 40 s (320 k-points, light settings) on 4 vCPUs, summing to 76 s.", "r²SCAN relaxation, 5 runs (spin-polarised): from 47 s (12 atoms, 320 k-points, 6 steps) to 2.2 min (24 atoms, 108 k-points, 8 steps) on 4 vCPUs (Intel Xeon), summing to 6.7 min.", "r²SCAN relaxation, 4 runs (spin-polarised): from 16 s (12 atoms, 320 k-points, 8 steps) to 37 s (24 atoms, 128 k-points, 6 steps) on 16 vCPUs (AMD EPYC), summing to 1.7 min.", "r²SCAN single point, 12 runs: from 12 s (12 atoms, 320 k-points, spin-polarised, light settings) to 2.6 min (12 atoms, 600 k-points, spin-polarised) on 4 vCPUs, summing to 8.2 min.", "r²SCAN single point, 11 runs (spin-polarised): from 9 s to 20 s (both of those: 12 atoms, 320 k-points, light settings) on 16 vCPUs, summing to 2.6 min.", "r²SCAN single point with band energies (12 atoms, 700 k-points, bands at 138 k-points, spin-polarised): 2.4 min on 4 vCPUs (Intel Xeon Platinum 8488C).", "r²SCAN single point with density of states (12 atoms, 144 k-points, 1,152-point k-mesh for the density of states, spin-polarised): 48 s on 4 vCPUs (Intel Xeon 6975P-C).", "r²SCAN+SOC single point with density of states (12 atoms, 144 k-points, 1,152-point k-mesh for the density of states): 1.8 min on 16 vCPUs (AMD EPYC).", "Together these used 2.9 vCPU-hours."]}}